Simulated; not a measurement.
{"title": "A matched pair for the selective deposition of Ru: Ru(tmm)(CO)₃, with no inhibitor, on Ru(0001) and on fluorinated Si₃N₄", "precursor": "Ru(tmm)(CO)₃ [tricarbonyl(trimethylenemethane)ruthenium]", "co-reactant": "H₂ [hydrogen]", "series": ["Selective deposition: each precursor, with no inhibitor, on two surfaces. The first is bare Ru(0001), and the second is amorphous Si₃N₄ with 4.3 F and 4.3 NH per nm²", "Selective deposition: Ru(tmm)(CO)₃ [tricarbonyl(trimethylenemethane)ruthenium], with no inhibitor, on two surfaces. The first is bare Ru(0001), and the second is each member in turn"], "method": "Plane-wave PAW DFT, on periodic slabs. Learned potentials quenched any glass and proposed the poses and paths, and r²SCAN+rVV10 refined the lowest, so it gives the structures, bond lengths and charges. The other functionals' energies are single points on those structures, with hybrids only where the slab has a gap. A lower pose or path may exist, and only a few sorts of first reaction were searched.", "known_errors": "Such calculations failed our test of whether they predict a measured selectivity. A kinetic rule, which we fixed beforehand, turned their energies into a call of growth on one surface, on the other, or with no selectivity. It was right for 22 of 50 published cases (44%), where always saying “no selectivity” is right for 25. Of the 25 selective cases it got 6 and had 3 backwards, and it called 9 of the other 25 selective. Where all the functionals agreed it was right for 19 of 38. On 24 further cases it got 11, as does that same guess. This tests the slabs, the energies and that rule together, and says nothing of any one energy's accuracy. The simpler comparisons of rates that are given here weren't tested themselves, and neither they nor the methods' agreement should be read as a forecast of whether or where a film grows. Each surface is one small, ideal patch, which is taken to stay as it is. A rate is that of the most reactive site that was found, however scarce, so a face with few such sites can seem as reactive as one with many. Steps, grain boundaries, dirt, later reactions, the precursor's decomposition in the gas and the growth of nuclei are left out, so a ratio of first steps' rates isn't a film's selectivity. This method's transition states missed our check against measurements: r²SCAN+rVV10 put 18 of 19, mostly of small molecules on silicon and metals, lower against the gas than experiments do, and was off by 0.38 eV on average (76% of their mean size, or 3.7 decades in a rate at 250 °C), and rev-vdW-DF2 by 0.30 eV (59%). A second check judged r²SCAN+rVV10's mean errors by pass marks that we fixed beforehand. Its measurements are mostly of small molecules, and its desorptions mostly of weakly bound ones, near 200 K. The 55 free-energy barriers to desorption from metals were 22% off, mostly too high, which passes, but is no better than guessing one value for all (rev-vdW-DF2 was 30% off, mostly too low, and misses). Without Au and Ag r²SCAN+rVV10's error is 32%, which would miss. The 31 on bare oxides and graphite were 18% off, which passes (rev-vdW-DF2 was 29% off, and misses). The 20 prefactors of desorption were 1.5 decades off, mostly too high, which only just passes, but is no better than guessing one value for all. The 16 free-energy barriers to a first reaction on metals were 26% off, mostly too low, which misses (rev-vdW-DF2 was 26% off, mostly too low, and misses). The 14 free-energy barriers to a layer's decomposition on metals were 51% off, mostly too high, which misses, and is no better than guessing one value for all (rev-vdW-DF2 was 50% off, and misses). The worst was four times too high, in a perfect layer that left its fragments no free site, and 3 more layers gave no value. The 10 chances that a precursor reacts at a collision were 4.2 decades off, too high in 8, which misses, and is no better than guessing one value for all (rev-vdW-DF2 was 4.0 decades off, too high in 8, and misses). About half of those references are our estimates from the dose that saturates a face, whereas the calculation is for its best site. The 12 chances that H₂ or CH₄ reacts at a collision with a metal were 1.6 decades off, too high in 12, which passes (rev-vdW-DF2 was 1.0 decades off, too high in 10, and passes). The 43 full layers' densities were 27% off, which misses. On metals the outcome was right for 42 of 43 molecules that react on heating, and 18 of 27 that leave whole, which misses. Another 5 of its slowest cases hadn't ended. No rate was checked for a precursor of Mo, Ru or Hf, on a native oxide, or for any precursor on a layer. The fluorinated Si₃N₄ slab isn't in its lowest form. The values here count from the slab as it was prepared, unless they say otherwise.", "definitions": "Energies are electronic ones, in eV, with no zero-point term. A binding energy, a top and a reaction energy count from the surface and the molecule apart, and are negative where they lie lower. A reaction's top is its highest saddle, or what stands in for one, and its products may lie higher still. Its barrier is that top above the whole molecule's bound state, as it's given. No barrier was searched between that state and the gas or a path's start, so the desorption barrier is taken as the binding's size. A reaction's values are those of the site where its path was followed, and its product may lie lower at another. A table of the fastest reaction's rates takes each method's own fastest at each temperature. A star marks what is bound to the surface, and ·H a molecule or ligand that has taken up a hydrogen.", "rates": {"about": "Rates are by transition-state theory, from each named method's energies on r²SCAN+rVV10's structures, with a value for each temperature. The spread is the range of the methods' logarithms. rev-vdW-DF2 and optB88-vdW are close kin, so their agreement shows little. Gases are ideal, with their translation, rigid rotation, symmetry number and spin. Calculated vibrations are r²SCAN+rVV10's harmonic ones, of the whole molecule and of the surface's light atoms that it engages. A small imaginary one counts as real, and any under 50 cm⁻¹ is raised to that. Estimated vibrations come from a rule of ours, which turns a gas's rigid motions into soft vibrations and is fitted to calculated ones, so their prefactors are only typical ones. On 919 calculated states, most of them outside that fit, it misses the free energy's thermal part by 12% on average (about 13-fold in a rate at 280 °C), and by far more with bulky ligands, so it's shifted to match a like calculated state where there is one. Every site is taken to cover 0.2 nm², to match the calculated one, to ignore its neighbours and to trap each molecule that strikes it while it's empty. Desorption follows from that by detailed balance. “At once” marks a constant over kT/h, about 10¹³ s⁻¹, where this theory fails and no spread is given. A reaction's rate is how fast an unreacted site is converted for good, if that were its only reaction. A product can fall back until its by-product leaves, or until a further step uses it up, which is assumed to take a second. Only the time that a site spends unreacted is counted, so a rate can exceed that step's. An H atom that splits off an arriving molecule on a metal is assumed not to return. The rate includes the wait for a molecule, so it can't exceed the collisions, and methods that all reach that limit may still differ on the barrier. Tunnelling, other conformers and a weakly bound molecule's free gliding are left out, so the spread isn't the whole error. These are single steps on an ideal face, and not rates of growth.", "celsius": [150, 250, 350], "pressures_Pa": {"precursor": 10, "co-reactant": 100}}, "surfaces": {"Ru(0001)": {"is": "bare Ru(0001)", "work_function_eV": {"r²SCAN+rVV10": 5.15}}, "fluorinated Si₃N₄": {"is": "amorphous Si₃N₄ with 4.3 F and 4.3 NH per nm²", "note": "This is one patch of 1.2 nm² of one glass, whose sites differ from each other and from other patches'. Its top has tetrahedra that share an edge, which may be unusually reactive.", "slab's_band_edges_from_the_vacuum_eV": {"r²SCAN+rVV10": {"highest_filled": -6.24, "lowest_empty": -2.17}, "HSE06-D3(BJ)": {"highest_filled": -6.92, "lowest_empty": -1.94}}}}, "precursor_on_the_clean_surfaces": {"Ru(0001)": {"cell": "1.01 nm², 64 atoms before the gas, 3×3 k-points and 540 eV", "doubts": ["Some of these results are doubtful; see the notes after them."], "whole_molecule": {"held_by": "10 bonds between its C and the face's Ru, 3 bonds between its Ru and the face's Ru and 1 bond between its O and the face's Ru", "shortest_distances_Å": {"its C to the face's Ru": 2.0, "its Ru to the face's Ru": 2.66, "its O to the face's Ru": 2.19}, "its_most_stretched_bond": "Ru–C, by 61%", "bader_charge_of_the_bound_molecule_e": -1.39, "binding_energy_eV": {"r²SCAN+rVV10": -4.17, "rev-vdW-DF2": -3.54, "optB88-vdW": -3.2, "spread": "0.97 eV (23%)"}, "vibrations": "calculated", "desorption": {"log10_prefactor_per_second_at_250_C": 18.9, "log10_rate_constant_per_second": {"r²SCAN+rVV10": [-32.3, -22.5, -15.8], "rev-vdW-DF2": [-24.7, -16.3, -10.7], "optB88-vdW": [-20.7, -13.1, -8.0], "spread": [11.6, 9.4, 7.8]}}}, "fastest_reaction_by_r²SCAN+rVV10_at_250_C": {"equation": "Ru(tmm)(CO)₃ → C₇H₅O₃Ru* + H*, by C–H scission", "doubts": ["Its top is the highest structure on the lowest way through all that DFT's search calculated, and may be no true saddle.", "Some of these results are doubtful; see the notes after them."], "sort": "scission of one of its C–H bonds", "lengths_at_its_top_Å": {"C–H, parting": 1.57}, "bader_charge_of_the_gas's_atoms_at_its_end_e": -1.74, "barrier_eV": {"r²SCAN+rVV10": 0.26, "rev-vdW-DF2": 0.26, "optB88-vdW": 0.31, "spread": "0.05 eV (19%)"}, "top_eV": {"r²SCAN+rVV10": -3.91, "rev-vdW-DF2": -3.27, "optB88-vdW": -2.89, "spread": "1.02 eV (26%)"}, "reaction_energy_eV": {"r²SCAN+rVV10": -4.55, "rev-vdW-DF2": -3.88, "optB88-vdW": -3.49, "spread": "1.06 eV (23%)"}, "vibrations": "calculated", "log10_prefactor_per_second_at_250_C": 13.1, "notes_on_the_results": {"doubts": ["An approximate top stands in for its transition state, so its rate is rough."]}}, "log10_rate_of_the_fastest_reaction_per_site_per_second": {"r²SCAN+rVV10": [4.2, 4.2, 4.1], "rev-vdW-DF2": [4.2, 4.2, 4.1], "optB88-vdW": [4.2, 4.2, 4.1], "spread": [0.0, 0.0, 0.0]}, "other_reactions": [{"equation": "Ru(tmm)(CO)₃ → Ru(tmm)(CO)₂* + CO*", "doubts": ["Some of these results are doubtful; see the notes after them."], "r²SCAN+rVV10": {"top_eV": -3.94, "reaction_energy_eV": -4.26}, "notes_on_the_results": {"doubts": ["At 250 °C its product mostly falls back.", "Its top has no imaginary vibration among the atoms that were moved, so it's very flat, or needs more of the face to move.", "Its reaction energy is that of a lower form of the product, to which no way was calculated."]}}], "notes_on_the_results": {"doubts": ["The bound molecule has a bond far longer than in the gas (Ru–C, by 61%), so it's only loosely called whole. Its binding, and the barriers that count from it, are those of a molecule that has already opened or partly come apart."]}}, "fluorinated Si₃N₄": {"cell": "1.16 nm², 95 atoms before the gas, 1×1 k-points and 570 eV", "whole_molecule": {"held_by": "1 hydrogen bond between its O and the face's H", "shortest_distances_Å": {"its O to the face's H": 2.23}, "bader_charge_of_the_bound_molecule_e": 0.02, "binding_energy_eV": {"r²SCAN+rVV10": -0.68, "rev-vdW-DF2": -0.59, "optB88-vdW": -0.82, "HSE06-D3(BJ)": -0.77, "ωB97M-V": -0.73, "spread": "0.23 eV (34%)"}, "vibrations": "calculated", "desorption": {"log10_prefactor_per_second_at_250_C": 17.1, "log10_rate_constant_per_second": {"r²SCAN+rVV10": [10.4, 11.7, 12.5], "rev-vdW-DF2": [11.4, 12.5, "at once"], "optB88-vdW": [8.7, 10.3, 11.4], "HSE06-D3(BJ)": [9.3, 10.8, 11.8], "ωB97M-V": [9.7, 11.2, 12.1], "spread": [2.7, 2.2, null]}}}, "fastest_reaction_by_r²SCAN+rVV10_at_250_C": {"equation": "N–H* + Ru(tmm)(CO)₃ → N–Ru(CO)₃(tmm·H)*", "doubts": ["Some of these results are doubtful; see the notes after them."], "sort": "addition of the face's N–H to its tmm ligand and its Ru", "lengths_at_its_top_Å": {"N–H, parting": 1.03, "H–C, forming": 2.06, "Ru–N, forming": 2.86}, "bader_charge_of_the_gas's_atoms_at_its_end_e": 0.57, "barrier_eV": {"r²SCAN+rVV10": 1.45, "rev-vdW-DF2": 1.41, "optB88-vdW": 1.39, "HSE06-D3(BJ)": 1.52, "ωB97M-V": 1.67, "spread": "0.28 eV (19%)"}, "top_eV": {"r²SCAN+rVV10": 0.77, "rev-vdW-DF2": 0.81, "optB88-vdW": 0.57, "HSE06-D3(BJ)": 0.75, "ωB97M-V": 0.94, "spread": "0.37 eV (48%)"}, "reaction_energy_eV": {"r²SCAN+rVV10": -0.64, "rev-vdW-DF2": -0.51, "optB88-vdW": -0.75, "HSE06-D3(BJ)": -0.7, "ωB97M-V": -0.74, "spread": "0.24 eV (38%)"}, "vibrations": "calculated", "log10_prefactor_per_second_at_250_C": 12.4, "notes_on_the_results": {"doubts": ["Its saddle is very loose, or another motion's.", "Its reaction energy is that of a lower form of the product, to which no way was calculated."]}}, "log10_rate_of_the_fastest_reaction_per_site_per_second": {"r²SCAN+rVV10": [-10.6, -9.0, -9.5], "rev-vdW-DF2": [-11.1, -10.0, -10.5], "optB88-vdW": [-8.2, -7.6, -8.5], "HSE06-D3(BJ)": [-10.4, -8.7, -9.0], "ωB97M-V": [-12.6, -10.3, -9.0], "spread": [4.4, 2.7, 2.0]}, "other_reactions": [{"equation": "Ru(tmm)(CO)₃ → Ru(tmm)(CO)₂* + CO", "r²SCAN+rVV10": {"top_eV": 1.21, "reaction_energy_with_the_by_product_in_the_gas_eV": 0.9}}, {"equation": "Ru(tmm)(CO)₃ → RuC₇H₆O₃*, with new covalent bonds", "r²SCAN+rVV10": {"top_eV": 1.31, "reaction_energy_eV": -0.21}}]}}, "co_reactant_on_the_clean_surface": {"Ru(0001)": {"cell": "1.01 nm², 64 atoms before the gas, 3×3 k-points and 510 eV", "doubts": ["Some of these results are doubtful; see the notes after them."], "whole_molecule": {"held_by": "2 bonds between its H and the face's Ru", "shortest_distances_Å": {"its H to the face's Ru": 1.7}, "its_most_stretched_bond": "H–H, by 28%", "bader_charge_of_the_bound_molecule_e": -0.07, "binding_energy_eV": {"r²SCAN+rVV10": -0.68, "rev-vdW-DF2": -0.51, "optB88-vdW": -0.43, "spread": "0.25 eV (37%)"}, "vibrations": "calculated", "desorption": {"log10_prefactor_per_second_at_250_C": 14.7, "log10_rate_constant_per_second": {"r²SCAN+rVV10": [7.1, 8.5, 9.5], "rev-vdW-DF2": [9.1, 10.2, 10.9], "optB88-vdW": [10.1, 11.0, 11.6], "spread": [3.0, 2.5, 2.1]}}}, "fastest_reaction_by_r²SCAN+rVV10_at_250_C": {"equation": "H₂ → H* + H*", "doubts": ["Some of these results are doubtful; see the notes after them."], "sort": "scission of its H–H bond", "lengths_at_its_top_Å": {"H–H, parting": 1.17}, "bader_charge_of_the_gas's_atoms_at_its_end_e": -0.56, "barrier_eV": {"r²SCAN+rVV10": 0.02, "rev-vdW-DF2": 0.03, "optB88-vdW": 0.04, "spread": "0.02 eV"}, "top_eV": {"r²SCAN+rVV10": -0.66, "rev-vdW-DF2": -0.48, "optB88-vdW": -0.38, "spread": "0.28 eV (42%)"}, "reaction_energy_eV": {"r²SCAN+rVV10": -1.38, "rev-vdW-DF2": -1.17, "optB88-vdW": -1.04, "spread": "0.34 eV (25%)"}, "vibrations": "calculated", "notes_on_the_results": {"doubts": ["By r²SCAN+rVV10 at 250 °C its H could return within a second, so its rate holds only if that H is carried off."]}}, "log10_rate_of_the_fastest_reaction_per_site_per_second": {"r²SCAN+rVV10": [6.3, 6.2, 6.2], "rev-vdW-DF2": [6.3, 6.2, 6.2], "optB88-vdW": [6.3, 6.2, 6.2], "spread": [0.0, 0.0, 0.0]}, "notes_on_the_results": {"doubts": ["The bound molecule has a bond far longer than in the gas (H–H, by 28%), so it's only loosely called whole."]}}}, "comparison": {"about": "These are calculated steps on ideal slabs, and no forecast of whether or where a film grows, even where the methods agree. A rule that we built on such steps called 22 of 50 published cases of selective deposition rightly (44%), where always saying “no selectivity” gets 25. What follows comes from the same states as the rates above. The precursor's uptake is how often an empty site gains it for at least a second. Where the bound molecule stays that long, every collision is assumed to count, less any that a calculated saddle before that state turns back. Otherwise it's the collisions times the chance of its likeliest reaction that leaves its central atom there. It has a range where a product can fall back or carry that atom off, or where the whole molecule, if it ignored its neighbours, would fill most sites but leaves within a second, as the further step that uses that state up takes a second or no time. Where r²SCAN+rVV10 has a by-product leave within that second, its calculated exit is the further step, and gives no range.", "log10_of_the_precursor's_uptake_on_Ru(0001)_over_that_on_fluorinated Si₃N₄": {"r²SCAN+rVV10": [14.8, 13.2, "11.6 to 13.6"], "rev-vdW-DF2": [15.3, 14.2, "11.9 to 14.7"], "optB88-vdW": [12.4, 11.8, "9.9 to 12.7"], "spread": [2.9, 2.4, 2.0]}, "at_250_C": "By r²SCAN+rVV10, on Ru(0001) the precursor binds by 4.2 eV and stays, and is assumed to be taken up at every collision, which is an upper limit, as any barrier on its way in is left out. On Ru(0001) its bound state already has a bond far longer than in the gas, and so is partly reacted. On fluorinated Si₃N₄ the precursor is taken up by reacting (N–H* + Ru(tmm)(CO)₃ → N–Ru(CO)₃(tmm·H)*), at about 10^-9 s⁻¹. On fluorinated Si₃N₄ that reaction may have an easier way than the one that is given, so the rate may be too low. Its calculated uptake is at least tenfold faster on Ru(0001) by all 3 methods."}}